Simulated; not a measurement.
{"series": "Guests making the same hops into vacancies of amorphous W₃₉Si₂₃N₃₈, in which only the guest changes", "guest": "Si", "host": "amorphous W₃₉Si₂₃N₃₈", "what": "One Si atom on a site of W, hopping into a vacancy of that site's element beside it. A real glass needn't diffuse by vacancies, which can close up, above all when it's warm.", "method": "Plane-wave PAW DFT in our DFT code, in neutral cells at the host's own lattice, with a Gaussian smearing of 0.1 eV and no vibrational terms. r²SCAN relaxed the atoms to about 0.025 eV/Å, and ran climbing-image elastic bands to 0.06, at the one k-point (¼, ¼, ¼) and without the program's default test that a top has only one unstable direction. Its energies are single points with a search for lower electronic states, on a shifted 2×2×2 mesh, with a smooth cutoff centred on 510 eV, and are extrapolated to no smearing. PBEsol and RPBE have the same structures, scaled to the host's volume in that functional, with no relaxation or search of their own, so a very low barrier can come out negative. They start from r²SCAN's state, or for a foreign guest from V to Ni afresh, with a moment on it.", "search": "The learned potential PET-MAD-S 1.6 tried 24 random vacancies, each with up to three of its nearest like atoms. 21 stayed open at both ends of a hop with a barrier, and each took its easiest such hop. r²SCAN ran 12 of them for the host's own atom, and these are among those that it confirmed. So they aren't a fair sample of all its sites, and probably favour that atom over a guest. A guest starts from that atom's band. The potential also relaxed three bowed paths for it, and r²SCAN ran the lowest that went another way, if that was about as low. Other neighbours' hops, and the vacancy's way back round the guest, weren't tried.", "definitions": "The substitution energy is that of exchanging a host atom for the guest, with both elements as reservoirs. It and the binding count from any lower state to which the host relaxed once its atom was put back (host_settled_by_eV). A vacancy's formation energy is against its own element too. The binding is positive where the guest makes the vacancy cheaper to form. The barrier is the path's top over its start. The activation over the host's own atom is the guest's barrier, less that atom's on the same hop and less the binding. An element's reference is its crystal, relaxed in each functional: diamond-type Si; body-centred cubic W. A rate is (kT/h) exp(−barrier/kT), with that prefactor assumed, for a guest that is already at the start. It ignores the hop back, and so is no rate of diffusion. Neighbours lie within 0.45 Å of the sum of the two covalent radii. Charges and volumes are Bader's, and are null where the program warned of unstable basins at or beside the guest, and for Be, whose charges proved erratic. Moments are Hirshfeld's, and in a host that is otherwise no magnet a small one on the cell alone may be an artefact. atoms_near lists those within 3.6 Å of the guest, by their x, y and z from it in Å. band is at the one k-point, and gives each image's distance of the guest from its start in Å, and its energy in eV. Of the other bands, an unfinished one was usually stopped as too high, so its top is no saddle, and one to no well ends under 0.05 eV below its top. band's_warnings are the program's own codes. estimated_change_at_a_relaxed_volume_eV comes from the pressures and the bulk modulus, and isn't included in any value.", "lab_check": "This sort of host hasn't been checked. In metallic glasses, changes between guests in the main method's mean activation over the host's own atom missed those in measured activation energies of diffusion by 105% of their size.", "known_errors": "Sites differ, and one guest's barriers in one host scatter by a median 60% of their mean. A missed path leaves a barrier too high. Twice as many bowed paths from another seed moved 48 barriers by a mean of 0.000 eV (0.0% of their mean size). Going from the one k-point to the mesh moved 1309 barriers of voids and vacancies by a mean of 0.05 eV (5% of their mean size), and a 3×3×3 mesh then moved 16 voids' barriers by a mean of 0.02 eV (1% of their mean size). VASP's r²SCAN, on the same structures, differed from 23 barriers by a mean of 0.005 eV (0.5% of their mean size). The test of a top's order left 13 voids' barriers unchanged, 12 of them in metallic glasses. Three more, in trial cells of nitrides, gave no comparison, as the repeat found a lower start. No larger cell was tried.", "the_host": {"cells": "3 periodic cells with no surface, chosen from four or five for a low energy and no strong Bragg peak, though so small a cell can be partly ordered or demixed. Learned potentials quenched them from the melt (NEP89, under 1 GPa, at about 7 and 30 K/ps), with springs to keep hot anions from pairing. The learned PET-MAD-S 1.6 annealed each briefly and kept whichever of 330 or more local disturbances, swaps of unlike atoms among them, lowered it, and r²SCAN relaxed it to about zero stress. Such a glass can still settle further, and a deposited film can be more porous, less pure or crystalline.", "atoms_in_a_cell": {"N": 43, "Si": 26, "W": 43}, "in_r²SCAN_without_spin": {"density_g_cm3": 10.99, "one_cell's_rough_bulk_modulus_GPa": 190, "states_at_the_Fermi_level_per_eV_and_atom": 0.27, "mean_Bader_charges_e": {"N": -1.89, "Si": 1.61, "W": 0.91}}}, "over_the_hops": {"on_W_sites": {"substitution_energy_eV": {"count": 4, "mean": {"r²SCAN": 0.27, "PBEsol": 0.14, "RPBE": 0.2}, "r²SCAN's_range": [-0.47, 1.33], "r²SCAN's_standard_error": 0.38, "methods'_agreement_beyond_0.05_eV": {"on_each_member's_sign": {"agree": 3, "disagree": 0, "too_close_to_tell": 1}, "on_each_pair's_order": {"agree": 6, "disagree": 0}}}, "binding_to_the_vacancy_eV": {"count": 2, "mean": {"r²SCAN": 0.13, "PBEsol": 0.03, "RPBE": 0.13}, "r²SCAN's_range": [-0.17, 0.43], "r²SCAN's_standard_error": 0.3, "methods'_agreement_beyond_0.05_eV": {"on_each_member's_sign": {"agree": 2, "disagree": 0}, "on_each_pair's_order": {"agree": 1, "disagree": 0}}}, "barrier_eV": {"count": 3, "mean": {"r²SCAN": 0.71, "PBEsol": 0.64, "RPBE": 0.58}, "r²SCAN's_range": [0.23, 1.03], "r²SCAN's_standard_error": 0.24, "methods'_agreement_beyond_0.05_eV": {"on_each_member's_sign": {"agree": 3, "disagree": 0}, "on_each_pair's_order": {"agree": 2, "disagree": 0, "too_close_to_tell": 1}}}, "activation_over_the_host's_own_atom_eV": {"count": 2, "mean": {"r²SCAN": -0.67, "PBEsol": -0.52, "RPBE": -0.55}, "r²SCAN's_range": [-1.13, -0.2], "r²SCAN's_standard_error": 0.46, "methods'_agreement_beyond_0.05_eV": {"on_each_member's_sign": {"agree": 1, "disagree": 0, "too_close_to_tell": 1}, "on_each_pair's_order": {"agree": 1, "disagree": 0}}}}}, "hops": [{"hop": 1, "cell": 1, "between_sites_of": "W", "no_binding": "The guest's places with and without the vacancy are 1.1 Å apart, so the difference between two sites might count as binding.", "barrier_eV": {"r²SCAN": 0.87, "PBEsol": 0.86, "RPBE": 0.76}, "end_over_start_eV": {"r²SCAN": 0.71, "PBEsol": 0.66, "RPBE": 0.6}, "substitution_energy_eV": {"r²SCAN": 0.05, "PBEsol": -0.01, "RPBE": -0.05}, "barrier_of_the_host's_own_atom_eV": {"r²SCAN": 1.34, "PBEsol": 1.42, "RPBE": 1.16}, "vacancy's_formation_energy_with_no_guest_eV": {"PBEsol": 0.91, "RPBE": 0.62}, "log10_of_the_hop's_rate_per_s": {"100 °C": {"r²SCAN": 1.2, "PBEsol": 1.2, "RPBE": 2.7, "spread": 1.5}, "400 °C": {"r²SCAN": 6.6, "PBEsol": 6.7, "RPBE": 7.5, "spread": 0.9}}, "in_r²SCAN": {"with_no_vacancy": {"distance_from_the_site_Å": 0.6, "neighbours": {"N": {"count": 1, "shortest_Å": 1.78, "mean_Å": 1.78}, "W": {"count": 4, "shortest_Å": 2.45, "mean_Å": 2.57}}, "charge_e": 0.67, "volume_Å³": 12.9, "moment_μB": 0.0}, "at_the_start": {"neighbours": {"N": {"count": 1, "shortest_Å": 1.79, "mean_Å": 1.79}, "Si": {"count": 2, "shortest_Å": 2.44, "mean_Å": 2.49}, "W": {"count": 5, "shortest_Å": 2.63, "mean_Å": 2.88}}, "charge_e": 0.69, "volume_Å³": 14.0, "moment_μB": 0.0}, "at_the_top": {"neighbours": {"N": {"count": 1}, "Si": {"count": 1, "shortest_Å": 2.29, "mean_Å": 2.29}, "W": {"count": 3, "shortest_Å": 2.49, "mean_Å": 2.7}}, "charge_e": 0.74, "volume_Å³": 13.2, "moment_μB": 0.0}, "moving_most_across_the_top": "the guest", "at_the_end": {"neighbours": {"N": {"count": 2, "shortest_Å": 1.81, "mean_Å": 1.91}, "Si": {"count": 2, "shortest_Å": 2.34, "mean_Å": 2.5}, "W": {"count": 7, "shortest_Å": 2.75, "mean_Å": 2.92}}, "charge_e": 1.14, "volume_Å³": 10.3, "moment_μB": 0.0}, "jump_Å": 1.82, "neighbours_left_behind": 3, "other_atoms_that_moved_over_1_Å": [], "band": [[0.0, 0.0], [0.3, 0.09], [0.7, 0.4], [1.2, 0.81], [1.6, 0.62], [1.8, 0.55], [1.8, 0.56]], "band's_warnings": ["neb_end_point"], "moved_with_spin": false, "rise_in_the_cell's_pressure_from_start_to_top_GPa": 0.46, "estimated_change_at_a_relaxed_volume_eV": {"barrier": 0.01}}}, {"hop": 2, "cell": 1, "between_sites_of": "W", "barrier_eV": {"r²SCAN": 1.03, "PBEsol": 0.87, "RPBE": 0.8}, "end_over_start_eV": {"r²SCAN": -0.38, "PBEsol": -0.32, "RPBE": -0.58}, "substitution_energy_eV": {"r²SCAN": -0.47, "PBEsol": -0.69, "RPBE": -0.44}, "binding_to_the_vacancy_eV": {"r²SCAN": -0.17, "PBEsol": -0.39, "RPBE": -0.18}, "activation_over_the_host's_own_atom_eV": {"r²SCAN": -0.2, "PBEsol": -0.04, "RPBE": -0.23}, "barrier_of_the_host's_own_atom_eV": {"r²SCAN": 1.41, "PBEsol": 1.29, "RPBE": 1.21}, "log10_of_the_hop's_rate_per_s": {"100 °C": {"r²SCAN": -1.1, "PBEsol": 1.2, "RPBE": 2.1, "spread": 3.2}, "400 °C": {"r²SCAN": 5.4, "PBEsol": 6.7, "RPBE": 7.1, "spread": 1.7}}, "in_r²SCAN": {"with_no_vacancy": {"distance_from_the_site_Å": 0.4, "neighbours": {"N": {"count": 2, "shortest_Å": 1.8, "mean_Å": 1.85}, "Si": {"count": 1, "shortest_Å": 2.41, "mean_Å": 2.41}, "W": {"count": 4, "shortest_Å": 2.57, "mean_Å": 2.92}}, "charge_e": 1.29, "volume_Å³": 11.4, "moment_μB": 0.0}, "at_the_start": {"neighbours": {"N": {"count": 2, "shortest_Å": 1.76, "mean_Å": 1.85}, "Si": {"count": 1, "shortest_Å": 2.52, "mean_Å": 2.52}, "W": {"count": 3, "shortest_Å": 2.6, "mean_Å": 2.77}}, "charge_e": 1.34, "volume_Å³": 11.5, "moment_μB": 0.0}, "at_the_top": {"neighbours": {"N": {"count": 1, "shortest_Å": 1.69, "mean_Å": 1.69}, "Si": {"count": 1, "shortest_Å": 2.59, "mean_Å": 2.59}, "W": {"count": 3, "shortest_Å": 2.57, "mean_Å": 2.8}}, "charge_e": 0.97, "volume_Å³": 14.6, "moment_μB": 0.0, "atoms_near": "N 0.95 1.03 -0.95; W -0.94 1.12 2.11; Si 1.10 -2.31 0.34; W 1.90 -0.44 -1.84; N -0.33 -2.57 -0.75; Si -2.73 -0.04 0.95; W -0.37 -1.73 -2.63; Si 1.35 2.32 1.82; N -1.61 2.78 0.86; N -2.71 -1.80 0.71; W 2.61 2.04 -0.42; N -2.43 1.78 -1.57; Si 3.09 0.54 1.52; Si -2.00 -2.79 -0.68"}, "moving_most_across_the_top": "the guest", "at_the_end": {"neighbours": {"N": {"count": 1}, "Si": {"count": 3, "shortest_Å": 2.45, "mean_Å": 2.55}, "W": {"count": 3, "shortest_Å": 2.54, "mean_Å": 2.84}}, "charge_e": 0.9, "volume_Å³": 13.4, "moment_μB": 0.0}, "jump_Å": 2.65, "neighbours_left_behind": 4, "other_atoms_that_moved_over_1_Å": [], "band": [[0.0, 0.0], [0.2, 0.14], [0.5, 0.46], [0.8, 0.67], [1.2, 0.82], [1.5, 0.97], [1.8], [2.0, 0.31], [2.3, -0.17], [2.5, -0.38], [2.6, -0.42]], "moved_with_spin": false, "rise_in_the_cell's_pressure_from_start_to_top_GPa": 0.53, "estimated_change_at_a_relaxed_volume_eV": {"barrier": 0.01}}}, {"hop": 3, "cell": 2, "between_sites_of": "W", "barrier_eV": {"r²SCAN": 0.23, "PBEsol": 0.2, "RPBE": 0.17}, "end_over_start_eV": {"r²SCAN": -0.41, "PBEsol": -0.48, "RPBE": -0.47}, "substitution_energy_eV": {"r²SCAN": 1.33, "PBEsol": 1.13, "RPBE": 1.13}, "binding_to_the_vacancy_eV": {"r²SCAN": 0.43, "PBEsol": 0.44, "RPBE": 0.44}, "activation_over_the_host's_own_atom_eV": {"r²SCAN": -1.13, "PBEsol": -1.01, "RPBE": -0.87}, "barrier_of_the_host's_own_atom_eV": {"r²SCAN": 0.93, "PBEsol": 0.76, "RPBE": 0.6}, "vacancy's_formation_energy_with_no_guest_eV": {"r²SCAN": 1.03, "PBEsol": 1.45, "RPBE": 1.05}, "log10_of_the_hop's_rate_per_s": {"100 °C": {"r²SCAN": 9.7, "PBEsol": 10.2, "RPBE": 10.6, "spread": 0.9}, "400 °C": {"r²SCAN": 11.4, "PBEsol": 11.7, "RPBE": 11.9, "spread": 0.5}}, "in_r²SCAN": {"with_no_vacancy": {"distance_from_the_site_Å": 0.4, "neighbours": {"N": {"count": 1, "shortest_Å": 1.86, "mean_Å": 1.86}, "Si": {"count": 1, "shortest_Å": 2.47, "mean_Å": 2.47}, "W": {"count": 5, "shortest_Å": 2.5, "mean_Å": 2.78}}, "charge_e": 0.78, "volume_Å³": 11.2, "moment_μB": 0.0}, "at_the_start": {"neighbours": {"N": {"count": 1, "shortest_Å": 1.85, "mean_Å": 1.85}, "Si": {"count": 3, "shortest_Å": 2.49, "mean_Å": 2.53}, "W": {"count": 5, "shortest_Å": 2.7, "mean_Å": 2.88}}, "charge_e": 0.59, "volume_Å³": 13.5, "moment_μB": 0.0, "atoms_near": "N -0.09 1.28 -1.34; Si 2.39 -0.41 0.58; Si -2.49 -0.38 0.30; Si 1.07 -1.56 -1.71; W 0.58 1.89 1.83; W -1.31 0.03 -2.39; N 1.02 0.16 2.65; W -1.25 -2.26 -1.26; W -1.02 2.76 -0.41; N 2.71 1.33 0.77; W 1.40 0.75 -2.70; N 0.90 3.15 0.29; W -2.25 1.69 1.73; W 1.03 -3.32 0.26"}, "at_the_top": {"neighbours": {"Si": {"count": 3, "shortest_Å": 2.41, "mean_Å": 2.48}, "W": {"count": 4, "shortest_Å": 2.68, "mean_Å": 2.86}}, "charge_e": 0.08, "volume_Å³": 15.6, "moment_μB": 0.0}, "moving_most_across_the_top": "the guest", "at_the_end": {"neighbours": {"N": {"count": 1, "shortest_Å": 1.78, "mean_Å": 1.78}, "Si": {"count": 2, "shortest_Å": 2.61, "mean_Å": 2.62}, "W": {"count": 5, "shortest_Å": 2.53, "mean_Å": 2.76}}, "charge_e": 0.66, "volume_Å³": 13.0, "moment_μB": 0.0}, "jump_Å": 2.56, "neighbours_left_behind": 7, "other_atoms_that_moved_over_1_Å": [], "band": [[0.0, 0.0], [0.4, 0.23], [1.0, -0.08], [1.2, 0.04], [1.2, -0.33], [1.3, -0.4], [1.9, 0.06], [2.3, -0.25], [2.6, -0.48]], "other_bands'_tops_eV": ["0.23"], "moved_with_spin": false, "rise_in_the_cell's_pressure_from_start_to_top_GPa": -0.04, "estimated_change_at_a_relaxed_volume_eV": {"barrier": 0.0}}}, {"hop": 4, "cell": 3, "between_sites_of": "W", "no_barrier": "Beside this guest, a host atom (Si) moved into the vacancy, so the guest doesn't make this hop.", "no_binding": "The vacancy didn't stay open beside this guest.", "substitution_energy_eV": {"r²SCAN": 0.18, "PBEsol": 0.15, "RPBE": 0.15}, "barrier_of_the_host's_own_atom_eV": {"r²SCAN": 2.19, "PBEsol": 2.25, "RPBE": 2.16}, "in_r²SCAN": {"with_no_vacancy": {"distance_from_the_site_Å": 0.6, "neighbours": {"N": {"count": 1, "shortest_Å": 1.79, "mean_Å": 1.79}, "Si": {"count": 1, "shortest_Å": 2.5, "mean_Å": 2.5}, "W": {"count": 5, "shortest_Å": 2.54, "mean_Å": 2.64}}, "charge_e": 0.56, "volume_Å³": 11.8, "moment_μB": 0.0}, "at_the_start": {"neighbours": {"N": {"count": 1, "shortest_Å": 1.83, "mean_Å": 1.83}, "Si": {"count": 1, "shortest_Å": 2.47, "mean_Å": 2.47}, "W": {"count": 4, "shortest_Å": 2.52, "mean_Å": 2.57}}, "charge_e": 0.43, "volume_Å³": 12.8, "moment_μB": 0.0}}}], "run_times": ["r²SCAN relaxations and elastic bands in our DFT code, for a hop into a vacancy, 4 runs (111 atoms): 34 to 45 s each on one H200.", "searches for lower electronic states, and single points in r²SCAN, PBEsol and RPBE, in our DFT code, 6 runs (111 to 112 atoms): 32 to 93 s each on one H200.", "a search for paths on the learned potential PET-MAD-S 1.6, 4 runs (111 atoms): 533 to 770 s each on 4 vCPUs (AMD EPYC, Intel Xeon).", "r²SCAN relaxations and elastic bands in our DFT code, for a hop into a vacancy, 4 runs (111 atoms): 32 to 91 s each on one H100.", "searches for lower electronic states, and single points in r²SCAN, PBEsol and RPBE, in our DFT code, 9 runs (111 to 112 atoms): 27 to 96 s each on one H100.", "r²SCAN relaxations in our DFT code, of a guest on the host's site, 4 runs (112 atoms): 159 to 237 s each on 8 vCPUs (AMD EPYC).", "r²SCAN relaxation of an element's crystal in our DFT code, 2 runs (1 to 2 atoms): 6 to 9 s each on 8 vCPUs (AMD EPYC).", "PBEsol relaxation of an element's crystal in our DFT code, 2 runs (1 to 2 atoms): 5 to 7 s each on 8 vCPUs (AMD EPYC).", "RPBE relaxation of an element's crystal in our DFT code, 2 runs (1 to 2 atoms): 6 to 8 s each on 8 vCPUs (AMD EPYC)."]}